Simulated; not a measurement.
{"material": "amorphous Si₁₀As₅Te₅₀S₃₅", "nominal_atomic_percent": {"As": 5.0, "S": 35.0, "Si": 10.0, "Te": 50.0}, "how_its_cells_were_made": "A learned potential (a NEP) cooled 6 melts of about 100 atoms (starting temperature 1200 K) at 0.7 K/ps, under 0.3 GPa, and another, PET-MAD, annealed them. VASP, in r²SCAN+rVV10 without spin, then relaxed each glass's atoms and volume at 0 K. The melts were cooled under a load, which was chosen to bring six trial glasses near their measured densities. So fast a quench leaves more disorder than a real glass has, and the composition may really crystallise or unmix.", "caution": "Some of these results are doubtful; see the notes after them.", "cells": 6, "density": {"method": "The volume that VASP's r²SCAN+rVV10 gave after the learned potential's quench.", "known_error": "It was about 4% under the measured density in 32 chalcogenide glasses and films.", "g_per_cm3": 4.24}, "thermal_conductivity": {"method": "Calculated by the harmonic theory of Allen and Feldman, in r²SCAN+rVV10 without spin, by our plane-wave PAW DFT code. That relaxed each cell's atoms again at its volume, to 0.003 eV/Å, and found its force constants by perturbation theory, at 300 eV and Γ. They were interpolated to 4×4×4 wavevectors, with the long-ranged forces of the Born charges. Those forces are left out in cells 1, 4 and 5, and the levels there are smeared by 0.05 eV. A mode's diffusivity sums its couplings to the others by the heat flux, and we gave that sum's delta function a Gaussian's standard deviation of 0.4 to 0.43 meV, which is four spacings of the lower half of the modes. The modes have Bose–Einstein statistics, and the structure is frozen at every temperature. Anharmonicity, the long free paths of sound waves, any electrons' heat and a film's interfaces are left out.", "known_error": "It usually reads low, and it failed its check on changes. For about 35 chalcogenide glasses and films at room temperature, it gave a median of about 0.75 of the measured value, and 0.6 to 1.15 for eight in ten. Most bulk selenides read about 0.7, as did Ge₂Sb₂Te₅, the best-measured film, while one laboratory's films and two Te-rich glasses mostly read high. It followed the changes among bulk Ge–Ga–Se glasses, but among like tellurides it did worse than assuming none. Other temperatures are unchecked, and many such glasses soften or crystallise below 600 K.", "numerical_tests": "In tests on about ten chalcogenide cells, another k-point moved the value at 300 K by up to 4%, and the recommended 500 eV by about 1% at most. Leaving out the Born charges' forces lowered it by 2 to 6%. VASP's force constants, with our own sum, gave 7% more in one cell. Twice the atoms moved GeSe₂'s by −1 ± 3%.", "cautions": ["Some of these results are doubtful; see the notes after them."], "at_300_k_w_per_m_k": 0.137, "its_standard_error_over_the_cells": 0.003, "by_cell_at_300_k_w_per_m_k": {"1": 0.132, "2": 0.143, "3": 0.135, "4": 0.144, "5": 0.14, "6": 0.127}, "thermal_diffusivity_at_300_k_mm2_per_s": 0.115, "by_temperature_w_per_m_k": {"100 K": 0.125, "150 K": 0.132, "200 K": 0.134, "250 K": 0.136, "300 K": 0.137, "400 K": 0.138, "500 K": 0.138, "600 K": 0.139}, "notes_on_the_results": {"cautions": ["In cells 1, 5 and 6, some interpolated modes away from Γ are imaginary, and are left out.", "Cell 4: Its response to a field was very uneven, or off by over 10% by the program's estimate, so it was run again without the field."]}}, "minimum_thermal_conductivity": {"method": "Cahill and Pohl's formula, for comparison, with the speeds of sound from Voigt's averages of VASP's r²SCAN+rVV10 elastic constants. For those a learned potential proposed how the ions follow a strain.", "known_error": "It reads high. For about 35 chalcogenides, the value at 300 K was a median 1.3 times the measured one, and 1.1 to 2.1 for eight in ten. Such cells' Young's moduli average about 14% under the measured ones, so the speeds are probably a little low.", "longitudinal_and_transverse_speeds_km_per_s": [2.2, 1.17], "at_300_k_w_per_m_k": 0.25, "at_high_temperature_w_per_m_k": 0.25}, "thermodynamics": {"method": "Our harmonic sums over the same r²SCAN+rVV10 modes of our DFT code, at constant volume.", "known_error": "They weren't checked against measurements. They leave out anharmonicity, expansion, the glass transition and the configurational entropy.", "heat_capacity_j_per_g_k": {"100 K": 0.202, "150 K": 0.237, "200 K": 0.258, "250 K": 0.271, "300 K": 0.28, "400 K": 0.29, "500 K": 0.295, "600 K": 0.298}, "vibrational_entropy_at_300_k_j_per_k_and_mole_of_atoms": 40.6, "zero_point_energy_mev_per_atom": 32.2}, "vibrations": {"method": "Our sums over the same harmonic r²SCAN+rVV10 modes and Allen–Feldman diffusivities of our DFT code, with the cells pooled. A participation ratio is 1 where all atoms share a mode's energy equally.", "known_error": "They weren't checked against measurements. In four cells of various glasses, VASP's wavenumbers agreed within about 5 cm⁻¹ (root mean square). So small a cell describes the lowest band poorly, and overstates a localised mode's participation ratio.", "columns": ["per cent of the modes", "their mean diffusivity in mm²/s", "per cent of the conductivity at 300 K", "their mean participation ratio at Γ", "per cent of the infrared intensity at Γ, by the Born charges of cells 2, 3 and 6"], "by_wavenumber_per_cm": {"0 to 50": [19.0, 0.285, 51.3, 0.39, 3.1], "50 to 100": [24.6, 0.141, 32.6, 0.34, 8.3], "100 to 150": [14.6, 0.063, 8.5, 0.21, 9.1], "150 to 200": [14.3, 0.038, 4.9, 0.16, 4.6], "200 to 250": [4.4, 0.03, 1.1, 0.13, 4.2], "250 to 300": [3.3, 0.011, 0.3, 0.06, 8.1], "300 to 350": [4.6, 0.011, 0.4, 0.06, 7.6], "350 to 400": [3.7, 0.009, 0.2, 0.07, 3.5], "400 to 450": [3.1, 0.002, 0.0, 0.06, 1.2], "450 to 500": [1.3, 0.025, 0.2, 0.07, 18.2], "500 to 550": [3.0, 0.017, 0.3, 0.06, 19.3], "550 to 600": [3.4, 0.011, 0.2, 0.07, 12.0], "600 to 650": [0.7, 0.001, 0.0, 0.04, 0.5]}}, "dielectric_response": {"method": "Perturbation theory in r²SCAN+rVV10 by our DFT code, on one shifted k-point, with the ions' part from the harmonic modes at Γ. One soft mode can dominate that part in a cell, so these are medians over cells 2, 3 and 6.", "known_error": "These weren't checked against measurements, and defect levels in a quenched cell's gap can inflate them. In 99 chalcogenide cells the electronic constant was a median 6% above that of a method in VASP, and the static one 9%. In cells 2, 3 and 6, the program warned that the k-points may be too few for this response.", "electronic_dielectric_constant": 10.8, "static_dielectric_constant": 23.8, "mean_born_charges_e": {"As": 2.2, "S": -1.63, "Si": 2.79, "Te": 0.31}}, "notes_on_the_results": {"caution": ["Some or all of this glass's cells have partly unmixed, into domains about as wide as a cell. So the values can depend on the cell's size, and needn't be a uniform glass's. "]}, "run_times": ["r²SCAN+rVV10 relaxation, perturbation theory and Allen–Feldman sums in our DFT code, 3 runs (99 to 101 atoms): 787 to 953 s each on 16 vCPUs (AMD EPYC).", "r²SCAN+rVV10 relaxation, perturbation theory with a field and Allen–Feldman sums in our DFT code, 4 runs (99 to 101 atoms): 893 to 1,149 s each on 16 vCPUs (AMD EPYC)."]}